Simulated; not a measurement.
{"formula": "Li3PaSn2Se6", "space_group": "C2/m", "property": "electric field gradients and quadrupole couplings", "method": {"name": "r²SCAN", "program": "dft", "known_error": "In our tests on 74 crystals, 83 quadrupole couplings of various elements lay typically 10% from the measured ones, and within 25% four times in five, though small ones can be far off."}, "notes": ["The gradients are for atoms at rest. Vzz is the tensor's principal value of largest size. A coupling is the size of eQVzz/h, for the isotope's tabulated quadrupole moment Q (Stone, IAEA, INDC(NDS)-0833, 2021). A site's number counts its element's sites in the structure's order. The gradients are calculated with harder PAW data than usual, which can change the gradients at elements other than Pa by about a tenth.", "Spin–orbit coupling is left out, which can move the gradients at and beside Pa and Sn. In our tests it moved some heavy elements' by next to nothing, and Bi's in Bi₂Se₃ by over half.", "The remaining notes are on the crystal's structure and ground state.", "Few compounds of Pa have been made, so a missing competing phase is likelier than usual.", "With spin–orbit coupling a gap in r²SCAN is usually too narrow, so it needn't be nearer the real one than the gap without."], "values": {"sites": {"Li1": {"Vzz_1e21_V_per_m2": 0.067, "asymmetry": 0.22, "isotope": "7Li", "quadrupole_coupling_size_MHz": 0.065, "highest_NQR_line_MHz": 0.033}, "Li2": {"Vzz_1e21_V_per_m2": -0.042, "asymmetry": 0.41, "isotope": "7Li", "quadrupole_coupling_size_MHz": 0.041, "highest_NQR_line_MHz": 0.021}, "Pa": {"Vzz_1e21_V_per_m2": 6.69, "asymmetry": 0.5, "Vzz_axis": "at 59° to its shortest bond (to Se)"}, "Sn": {"Vzz_1e21_V_per_m2": 0.53, "asymmetry": 0.03}, "Se1": {"Vzz_1e21_V_per_m2": -9.97, "asymmetry": 0.13}, "Se2": {"Vzz_1e21_V_per_m2": -9.42, "asymmetry": 0.08}}}, "structure": {"cell": {"a": 7.262, "b": 12.641, "c": 6.809, "beta": 110.72}, "sites": [["Li", "2a", 0, 0, 0], ["Li", "4g", 0, 0.3394, 0], ["Pa", "2d", 0, 0.5, 0.5], ["Sn", "4h", 0, 0.1678, 0.5], ["Se", "4i", 0.2671, 0, 0.7474], ["Se", "8j", 0.2406, 0.3439, 0.7553]], "relaxed_in": "r²SCAN", "starting_structure": "a calculated one from the Alexandria database"}, "ground_state": {"method": "r²SCAN", "program": "dft", "energy_above_hull_meV_per_atom": 24, "magnetic_order": "none"}, "notes_on_the_results": {"notes": ["The remaining notes are on the crystal's structure and ground state.", "At its size, the gap in r²SCAN is typically 20 to 40% too narrow, by our tests, and can be under half the real one."]}, "run_times": {"this_property": ["r²SCAN single point with electric field gradients (12 atoms, 135 k-points, 800 eV cutoff): 2.8 min on 4 vCPUs (Intel Xeon)."]}}